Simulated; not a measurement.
{"title": "The residual resistivity of HfN (rock salt) with Ru on sites of Hf, 2.9 for each 100 of all its sites, which is 6% of its Hf sites", "composition, at.%": {"Hf": 47.1, "N": 50.0, "Ru": 2.9}, "the perfect crystal": "HfN (rock salt), Fm-3m (225)", "series": ["The residual resistivity of HfN (rock salt) with Ru on sites of Hf", "The residual resistivity of HfN (rock salt) with defects, about 3 for each 100 of all the crystal's sites", "The residual resistivity of nitrides with Ru on sites of the other element, about 3 for each 100 of all the crystal's sites"], "method": "The Kubo–Greenwood formula, summed by our own script on the levels and velocities of plane-wave PAW DFT in VASP 6.6.1, in r²SCAN, PBEsol and LDA, all on structures that PBEsol relaxed at 520 eV on 2×2×2 k-points. Each method has one self-consistent run on each cell, on 8 other inequivalent k-points, at 400 eV, with a Gaussian smearing of 0.1 eV and the PBE PAW datasets N, Ru and Hf_pv. The runs have no spin, and no moments were tried. A periodic cell conducts perfectly by itself, so each one's conductivity, as a mean over directions, was summed with an added scattering rate η of 0.1 to 0.5 eV (a Lorentzian's half width), and fitted to 1/(ρ + aη) + cη. The result is the cells' mean ρ, and the extrapolation is our own. The atoms are at rest, so it leaves out phonons, as well as grain boundaries, surfaces, spin–orbit coupling and localisation beyond the cell.", "structures found by": "Three supercells of different shapes each had 104 Hf and 104 N sites. In each, 6 random Hf atoms were replaced by Ru. Each cell was shaken and relaxed on the learned potential PET-MAD, and PBEsol then relaxed its atoms and its cell. The disorder is frozen in, and wasn't annealed. We didn't calculate whether the crystal would hold so much, or would hold it in this form, so a real film may instead have other defects, clusters or a second phase.", "our tests": "We compared about 680 of our results with about 3 defects for each 100 sites, in PBEsol, with the dilute limit by another method and program, which they needn't match exactly. In hosts with ample carriers, about 530 defects with no spin gave a median of 0.99 times that limit, with four fifths between 0.78 and 1.22 times, and all between 0.3 and 2.5. Another 70 weak scatterers, whose limit is under 5 µΩ·cm, gave 0.8 to 2.3 times, and 34 that were run with spin 0.2 to 1.9. In semimetals and other hosts with few carriers, 46 gave 0.1 to 3.3 times. That leaves out the cases that we call unresolved and ten whose guests lay in another place, and no larger amount was compared. The functionals share these errors, so their spread is no bound on them.", "lab check": "This method narrowly passed its lab check on crystals. r²SCAN (or PBEsol, for three with moments) was off by a factor of 1.32 on average, where our limit for passing is 1.35, against the measured residual resistivities of 21 crystals with 2 to 26% of vacancies or solutes. It gave 0.6 to 1.3 times the measured value, but 3.5 times for one nitride whose perfect crystal is unstable. It put in the right order all ten pairs that differ only in amount, and whose measured values differ by over 20%. None had interstitials or exchanged atoms, and none was of NiAl, TiN, Ru, Mo, Rh or Ir.", "doubts": ["Some of these results are doubtful; see the notes after them."], "results": {"r²SCAN": {"the residual resistivity, in µΩ·cm": 38.2, "the same from each cell alone, µΩ·cm": [49.7, 30.5, 34.5], "the same from η of 0.2 to 0.6 eV, µΩ·cm": 40.3, "the same for the perfect crystal, which should give zero, µΩ·cm": 0.1, "states at the Fermi level, per eV and atom": 0.28, "the perfect crystal's states there": 0.28}, "PBEsol": {"the residual resistivity, in µΩ·cm": 38.6, "the same from each cell alone, µΩ·cm": [50.4, 31.2, 34.1], "the same from η of 0.2 to 0.6 eV, µΩ·cm": 40.6, "the same for the perfect crystal, which should give zero, µΩ·cm": 0.1, "states at the Fermi level, per eV and atom": 0.3, "the perfect crystal's states there": 0.29}, "LDA": {"the residual resistivity, in µΩ·cm": 38.6, "the same from each cell alone, µΩ·cm": [50.6, 31.3, 34.0], "the same from η of 0.2 to 0.6 eV, µΩ·cm": 40.7, "the same for the perfect crystal, which should give zero, µΩ·cm": 0.1, "states at the Fermi level, per eV and atom": 0.3, "the perfect crystal's states there": 0.29}}, "the methods' range, as % of their mean": 1, "the resistivity over the number of defects for each 100 of all the sites, µΩ·cm": {"r²SCAN": 13, "PBEsol": 13, "LDA": 13}, "each element's rough share of the states at the Fermi level within the atoms' spheres, in r²SCAN, %": {"Hf": 72, "N": 17, "Ru": 11}, "the relaxed cells, in PBEsol": {"density, g/cm³": 13.8, "the perfect crystal's density, g/cm³": 14.1, "swelling over the perfect crystal with as many sites, % by volume (unsure by 0.5 points or more)": 0.2, "the largest principal strain of any cell against the perfect crystal, at equal volumes, % (unsure by up to 2 points)": 0.2, "rms move of the atoms from their sites, Å": 0.12, "shortest and typical distance from an atom of the first element to the nearest of the second, Å": {"Ru–Ru": [2.61, 4.7], "Ru–Hf": [2.57, 2.65], "Ru–N": [1.97, 2.05], "Hf–Hf": [3.03, 3.12], "Hf–N": [2.06, 2.21], "N–N": [2.87, 3.07]}}, "the first cell": {"vectors, Å": [[6.741, -9.005, 6.735], [-11.21, -6.73, 0.007], [4.508, -6.758, -11.244]], "atoms, Å": [["N", -2.21, -18.0, -4.52], ["N", -2.23, -9.01, -8.97], ["N", 6.75, -15.8, -2.38], ["N", 9.03, -13.45, -2.29], ["N", 0.01, -18.16, -2.23], ["N", 2.26, -11.25, -6.74], ["N", 4.53, -9.01, -6.73], ["N", -4.4, -13.57, -6.59], ["N", 0.02, -15.75, -4.7], ["N", 2.27, -13.52, -4.49], ["N", 4.53, -11.27, -4.52], ["N", -4.45, -15.75, -4.48], ["N", 2.41, -15.73, -2.2], ["N", 4.51, -13.49, -2.24], ["N", 6.76, -11.26, -2.27], ["N", -2.33, -15.67, -2.19], ["N", -4.47, -9.01, -6.74], ["N", 4.37, -15.81, 0.05], ["N", 6.73, -13.31, 0.01], ["N", -2.21, -17.98, -0.01], ["N", -2.21, -11.26, -6.73], ["N", 0.0, -9.14, -6.7], ["N", 2.43, -6.78, -6.72], ["N", -6.72, -11.23, -6.73], ["N", -2.21, -13.52, -4.48], ["N", 0.02, -11.28, -4.5], ["N", 2.24, -8.96, -4.66], ["N", 4.49, -6.76, -4.51], ["N", -4.47, -11.24, -4.51], ["N", 0.0, -13.33, -2.2], ["N", 2.26, -11.46, -2.22], ["N", 4.57, -8.96, -2.23], ["N", -4.48, -13.47, -2.22], ["N", -0.02, -15.7, 0.12], ["N", 2.27, -13.49, 0.0], ["N", 4.49, -11.26, -0.02], ["N", -4.49, -15.71, 0.02], ["N", -4.48, -6.75, -4.5], ["N", 4.51, -13.51, 2.23], ["N", 6.74, -11.24, 2.24], ["N", -2.24, -15.72, 2.25], ["N", -2.22, -9.01, -4.49], ["N", -0.02, -6.79, -4.37], ["N", 2.26, -4.49, -4.5], ["N", -6.73, -8.98, -4.49], ["N", -2.2, -11.23, -2.24], ["N", -0.12, -8.91, -2.19], ["N", 2.23, -6.62, -2.23], ["N", -6.73, -11.24, -2.25], ["N", -2.24, -13.46, 0.02], ["N", 0.03, -11.23, -0.01], ["N", 2.24, -8.96, 0.13], ["N", 4.49, -6.74, 0.03], ["N", -4.49, -11.24, 0.03], ["N", 0.01, -13.49, 2.25], ["N", 2.26, -11.26, 2.23], ["N", 4.5, -8.99, 2.23], ["N", -4.47, -13.49, 2.23], ["N", -6.75, -6.72, -2.19], ["N", 2.27, -13.5, 4.51], ["N", 4.5, -11.25, 4.49], ["N", -4.48, -15.75, 4.51], ["N", -4.5, -8.98, -2.23], ["N", -2.24, -6.73, -2.23], ["N", 0.0, -4.5, -2.25], ["N", -8.98, -8.93, -2.23], ["N", -2.23, -8.98, 0.0], ["N", 0.01, -6.73, 0.04], ["N", 2.25, -4.49, 0.03], ["N", -6.73, -8.98, 0.03], ["N", -2.24, -11.25, 2.25], ["N", 0.02, -9.0, 2.25], ["N", 2.28, -6.77, 2.27], ["N", -6.72, -11.25, 2.25], ["N", -2.19, -13.48, 4.51], ["N", 0.0, -11.25, 4.5], ["N", 2.26, -9.0, 4.52], ["N", 4.56, -6.72, 4.49], ["N", -0.01, -18.07, -6.76], ["N", -6.75, -4.48, 0.01], ["N", 6.77, -18.01, -4.49], ["N", 9.02, -15.74, -4.5], ["N", 0.01, -20.23, -4.57], ["N", -4.5, -6.74, 0.01], ["N", -2.23, -4.49, 0.0], ["N", 0.0, -2.22, -0.01], ["N", -8.96, -6.76, -0.12], ["N", -4.49, -9.01, 2.25], ["N", -2.21, -6.75, 2.25], ["N", 0.03, -4.49, 2.26], ["N", -4.41, -15.86, -8.94], ["N", 2.27, -15.78, -6.72], ["N", 4.53, -13.5, -6.74], ["N", 6.74, -11.27, -6.74], ["N", -2.2, -15.75, -6.71], ["N", 2.27, -18.04, -4.54], ["N", 4.5, -15.77, -4.47], ["N", 6.77, -13.49, -4.49], ["N", -2.1, -13.57, -8.94], ["N", 0.01, -11.25, -8.99], ["N", 2.27, -9.0, -9.0], ["N", 4.37, -6.8, -9.0], ["N", -4.44, -11.06, -8.98], ["N", 0.03, -13.56, -6.73], ["Ru", -2.21, -17.97, -6.76], ["Ru", -4.8, -13.05, -9.32], ["Ru", 0.18, -16.18, -2.74], ["Ru", 0.37, -6.28, -7.07], ["Ru", 2.42, -9.48, -2.68], ["Ru", -4.41, -13.5, 4.44], ["Hf", 6.74, -13.5, -6.73], ["Hf", 2.26, -20.26, -4.5], ["Hf", 4.53, -18.0, -4.48], ["Hf", 6.78, -15.74, -4.55], ["Hf", 9.0, -13.49, -4.54], ["Hf", 0.08, -13.51, -9.01], ["Hf", 2.28, -11.25, -8.99], ["Hf", 4.56, -8.99, -8.99], ["Hf", 0.01, -15.74, -6.8], ["Hf", 2.29, -13.54, -6.75], ["Hf", 4.47, -11.25, -6.75], ["Hf", 0.0, -18.03, -4.56], ["Hf", 2.24, -15.77, -4.47], ["Hf", 4.53, -13.53, -4.48], ["Hf", 6.77, -11.25, -4.51], ["Hf", 0.06, -20.28, -2.22], ["Hf", 2.24, -17.93, -2.25], ["Hf", 4.61, -15.75, -2.17], ["Hf", 6.77, -13.51, -2.25], ["Hf", -2.26, -11.31, -8.98], ["Hf", 0.02, -8.98, -8.97], ["Hf", 2.22, -6.74, -8.98], ["Hf", -4.41, -15.75, -6.76], ["Hf", -2.24, -13.48, -6.76], ["Hf", 0.03, -11.32, -6.76], ["Hf", 2.22, -8.96, -6.79], ["Hf", 4.6, -6.77, -6.81], ["Hf", -2.16, -15.76, -4.43], ["Hf", 0.02, -13.56, -4.43], ["Hf", 2.25, -11.28, -4.51], ["Hf", 4.47, -9.0, -4.48], ["Hf", -2.15, -17.9, -2.21], ["Hf", 2.2, -13.6, -2.24], ["Hf", 4.47, -11.23, -2.25], ["Hf", 0.03, -17.94, -0.02], ["Hf", 2.17, -15.75, -0.01], ["Hf", 4.54, -13.56, -0.01], ["Hf", 6.74, -11.18, -0.03], ["Hf", -4.46, -11.3, -6.79], ["Hf", -2.21, -9.0, -6.73], ["Hf", 2.26, -4.5, -6.76], ["Hf", -4.45, -13.51, -4.41], ["Hf", -2.23, -11.26, -4.49], ["Hf", 0.05, -8.97, -4.46], ["Hf", 2.2, -6.76, -4.52], ["Hf", -4.48, -15.73, -2.25], ["Hf", -2.18, -13.51, -2.22], ["Hf", 0.09, -11.13, -2.25], ["Hf", 4.43, -6.77, -2.23], ["Hf", -2.2, -15.71, 0.0], ["Hf", 0.01, -13.51, -0.02], ["Hf", 2.26, -11.2, -0.04], ["Hf", 4.44, -8.99, -0.03], ["Hf", -2.23, -17.97, 2.22], ["Hf", 0.01, -15.73, 2.31], ["Hf", 2.25, -13.52, 2.24], ["Hf", 4.51, -11.25, 2.23], ["Hf", -6.71, -11.25, -4.48], ["Hf", -4.49, -8.98, -4.49], ["Hf", -2.2, -6.77, -4.51], ["Hf", 0.02, -4.55, -4.53], ["Hf", -4.49, -11.22, -2.23], ["Hf", -2.29, -8.98, -2.26], ["Hf", 0.05, -6.75, -2.17], ["Hf", 2.25, -4.44, -2.25], ["Hf", -4.48, -13.49, -0.06], ["Hf", -2.22, -11.22, 0.0], ["Hf", 0.05, -8.98, -0.01], ["Hf", 2.26, -6.77, -0.01], ["Hf", -4.49, -15.7, 2.27], ["Hf", -2.24, -13.48, 2.26], ["Hf", 0.02, -11.24, 2.24], ["Hf", 2.27, -8.99, 2.33], ["Hf", 4.51, -6.75, 2.29], ["Hf", -2.26, -15.71, 4.46], ["Hf", 0.07, -13.5, 4.5], ["Hf", 2.25, -11.25, 4.5], ["Hf", 4.5, -9.04, 4.48], ["Hf", -6.73, -8.97, -2.22], ["Hf", -4.49, -6.74, -2.24], ["Hf", -2.24, -4.48, -2.25], ["Hf", 0.01, -2.28, -2.24], ["Hf", -6.73, -11.23, -0.05], ["Hf", -4.49, -8.99, 0.03], ["Hf", -2.23, -6.74, 0.02], ["Hf", 0.02, -4.48, 0.02], ["Hf", -4.49, -11.27, 2.27], ["Hf", -2.24, -9.01, 2.26], ["Hf", 0.02, -6.75, 2.26], ["Hf", 2.26, -4.56, 2.28], ["Hf", -2.2, -11.25, 4.48], ["Hf", 0.02, -9.0, 4.5], ["Hf", -8.97, -8.95, 0.08], ["Hf", -6.78, -6.73, 0.08], ["Hf", -4.48, -4.5, 0.02], ["Hf", -2.24, -2.24, 0.02], ["Hf", 0.05, -22.47, -4.5], ["Hf", -6.74, -8.99, 2.27]]}, "notes_on_the_results": {"doubts": ["In r²SCAN, PBEsol and LDA the cells differ so much that the value is over 15% unsure.", "In the relaxation up to 4 of a cell's atoms on sites moved by over 0.6 Å, so many of its defects may have changed their form, and the name says only how they began."]}, "run_times": ["relaxations with the learned potential PET-MAD, and not DFT, 4 runs (208 atoms): 17 to 100 s each on 4 vCPUs (AMD EPYC, Intel Xeon).", "PBEsol relaxation, in VASP, 9 runs (208 atoms): 1,002 to 7,431 s each on 32 vCPUs (AMD EPYC, Intel Xeon).", "r²SCAN single point with optical matrix elements, in VASP, 6 runs (208 atoms): 1,180 to 4,562 s each on 32 vCPUs (AMD EPYC, Intel Xeon).", "PBEsol single point with optical matrix elements, in VASP, 6 runs (208 atoms): 1,221 to 3,455 s each on 32 vCPUs (AMD EPYC, Intel Xeon).", "LDA single point with optical matrix elements, in VASP, 6 runs (208 atoms): 1,172 to 4,325 s each on 32 vCPUs (AMD EPYC, Intel Xeon)."]}